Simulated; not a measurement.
{"formula": "LiBa3IrO6", "space_group": "C2/c", "property": "band gap", "method": {"name": "HSE06, without phonons or spin–orbit coupling", "program": "The DFT code (and the DFT code for the ground state's spin–orbit coupling)", "known_error": "In our one test on a magnet of a 4d or 5d metal HSE06's gap was about 2 eV wider than the measured one, and in 44 magnetic insulators of 3d metals it missed by 0.7 eV on average."}, "notes": ["Whether the gap is direct is judged in the zone of the magnetic cell, which is twice as large as the crystal's primitive cell and folds its bands.", "Spin–orbit coupling, which is left out, may change this gap.", "An atomic sphere holds only a third to three quarters of a 4d or 5d ion's spin.", "The remaining notes are on the crystal's structure and ground state.", "The magnetic orders were compared without spin–orbit coupling, which is strong on Ir, and can change which is lowest.", "r²SCAN can choose the wrong magnetic order, or give one to a crystal that really has none."], "caution": "Some of these results are doubtful; see the notes after them.", "structure": {"cell": {"a": 9.511, "b": 10.145, "c": 7.099, "beta": 93.5}, "sites": [["Li", "4e", 0, 0.7359, 0.25], ["Ba", "4e", 0, 0.3941, 0.25], ["Ba", "8f", 0.1834, 0.0721, 0.3971], ["Ir", "4c", 0.25, 0.25, 0], ["O", "8f", 0.0788, 0.1591, 0.0552], ["O", "8f", 0.1312, 0.4051, 0.9096], ["O", "8f", 0.2205, 0.1845, 0.7305]], "relaxed_in": "r²SCAN", "starting_structure": "a calculated one from the Open Quantum Materials Database"}, "values": {"band_gap_eV": 1.65, "gap_type": "indirect", "least_direct_gap_eV": 1.69, "band_gap_with_spin_orbit_eV": null, "sizes_of_the_largest_moments_within_atomic_spheres_μB": {"Ir": 0.89, "O": 0.19}}, "ground_state": {"method": "r²SCAN", "program": "The DFT code, and the DFT code for spin–orbit coupling, in r²SCAN's locally collinear form", "energy_above_hull_meV_per_atom": 0, "band_gap_eV": 0.43, "band_gap_with_spin_orbit_eV": 0.52, "magnetic_order": "antiferromagnetic", "kind_of_order_is_decided_in_this_method": false}, "notes_on_the_results": {"notes": ["HSE06 can hold up moments and open a false gap in a compound of a 4d or 5d metal that is really a metal, as many ruthenates and molybdates are.", "HSE06 with spin–orbit coupling isn't set up here for magnets. The change that the coupling makes in r²SCAN would leave a gap of 1.74 eV, but what it does to this partly filled shell there needn't hold in HSE06.", "The remaining notes are on the crystal's structure and ground state.", "The crystal's relaxation began in space group R-3c with 22 atoms in the primitive cell, and didn't keep that symmetry.", "Against the structure on which the magnetic orders were first compared, the lowest one's relaxation strains the crystal by up to 1.7% and shifts atoms by up to 0.14 Å.", "By the formula's charges, its Ir has four 5d electrons, and in an octahedron spin–orbit coupling usually leaves such an ion with no moment (J = 0). So the real crystal may well have no moments on Ir, and no order of them. In our tests K₂OsBr₆ and Ba₂YIrO₆ kept their moments even with the coupling, though both are really non-magnetic (Warzanowski et al., doi:10.1103/PhysRevB.108.125120, 2023; and Hammerath et al., arXiv:1707.06027, 2017).", "The two runs' gaps are 0.54 eV with the coupling and 0.45 eV without it, and the gap that is given adds that change to the ground state's own. With the coupling, single spins ended up to 41° from their starting order and axis, so its changes include that.", "With spin–orbit coupling, Ir's spin density can point many ways within each atom, and r²SCAN has no unique form for that. The run with it takes the locally collinear form, which follows the spin's direction at each point. The gap and Ir's spin can depend strongly on that choice, and on the code. The projected form, which is the DFT code's default and takes only the spin along one axis, tends to give narrower gaps, and the multicollinear form wider ones. None is known to be the most accurate."]}, "run_times": {"this_property": ["HSE06 single point with band energies (44 atoms, 12 k-points, bands at 7 k-points, spin-polarised): 97 s on 32 vCPUs (Intel Xeon)."]}}